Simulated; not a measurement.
{"formula": "TlGaSe2", "space_group": "I4/mcm", "property": "electronic permittivity and Born charges", "method": {"name": "HSE06 perturbation theory, with the ions held, on the structure from r²SCAN+rVV10", "program": "dft", "known_error": "In our tests of HSE06 on 19 crystals without moments, the electronic permittivity was typically 2% from the measured one, and at worst 35% too low."}, "notes": ["Those differ slightly, which adds to the error of any difference between the runs, and can by itself fail a check.", "The indices and the reflectance, at normal incidence, hold well below the gap and above the vibrations, and the polarisability is by Clausius and Mossotti's relation. A single permittivity is a mean over directions, and the single index and the reflectance follow from the mean electronic permittivity. The principal indices are listed lowest first, and the birefringence is their spread.", "Tensors have x along a and y in the plane of a and b, and a Born tensor is that of the atom at its site's listed position, with a row for each direction of the field.", "The structure's stability wasn't tested in HSE06.", "The values leave out spin–orbit coupling.", "The remaining notes are on the crystal's structure and ground state.", "The measured crystal that matches it was made under high pressure, and may be only metastable at normal pressure.", "Without spin–orbit coupling, a narrow gap in r²SCAN+rVV10 of a compound of Sb, Te, Hg or Tl can be too wide as well as too narrow.", "With spin–orbit coupling a gap in r²SCAN+rVV10 is usually too narrow, so it needn't be nearer the real one than the gap without."], "caution": "Some of these results are doubtful; see the notes after them.", "values": {"electronic_permittivity": 8.21, "refractive_index": 2.87, "principal_refractive_indices": [2.807, 2.807, 2.979], "birefringence": 0.172, "reflectance_below_the_gap": 0.233, "electronic_polarisability_Å3_per_formula_unit": 17.4, "electronic_permittivity_tensor": [[7.88, 0, 0], [0, 7.88, 0], [0, 0, 8.88]], "born_charges_e": [{"site": "Tl", "mean": 2.39, "tensor": [[2.54, 0, 0], [0, 2.54, 0], [0, 0, 2.09]]}, {"site": "Ga", "mean": 2.59, "tensor": [[1.97, 0, 0], [0, 1.97, 0], [0, 0, 3.82]]}, {"site": "Se", "mean": -2.49, "tensor": [[-2.25, -0.13, 0], [-0.13, -2.25, 0], [0, 0, -2.95]]}]}, "measured": ["Measured on TlGaSe2 (C2/c): electronic permittivity 7.84 (in the basal plane, 300 K, Wemple-DiDomenico fit to the visible and near-infrared index).", "Measured on TlGaSe2 (C2/c): refractive index 2.9 (single crystal, at 633 nm, light polarisation listed as parallel, [001] acoustic wave)."], "structure": {"cell": {"a": 8.025, "c": 6.42}, "sites": [["Tl", "4a", 0, 0, 0.25], ["Ga", "4b", 0, 0.5, 0.25], ["Se", "8h", 0.1613, 0.6613, 0]], "relaxed_in": "r²SCAN+rVV10", "starting_structure": "a measured one from the Crystallography Open Database"}, "ground_state": {"method": "r²SCAN+rVV10", "program": "dft", "energy_above_hull_meV_per_atom": 0, "magnetic_order": "none"}, "notes_on_the_results": {"notes": ["The field's k-mesh was a little too coarse. So HSE06's response is corrected by two thirds of the change that r²SCAN shows from that mesh to a converged one, since HSE06's electronic permittivity changed by about that share in our tests. Uncorrected, the mean electronic permittivity is 7.95.", "Where the gap without exact exchange is narrow or closed, as it is here, HSE06's electronic permittivity can be far off."]}, "run_times": {"this_property": ["HSE06 single point (8 atoms, 45 k-points): 18 s on 16 vCPUs (AMD EPYC).", "HSE06 DFPT permittivity and Born charges with their ground state (8 atoms, 45 k-points): 8.7 min on 16 vCPUs (AMD EPYC).", "r²SCAN DFPT permittivity and Born charges with their ground state (8 atoms, 45 k-points): 94 s on 4 vCPUs (AMD EPYC).", "r²SCAN DFPT permittivity and Born charges with their ground state (8 atoms, 192 k-points, 8×8×8 k-mesh for the density and further k-points of its own for the field's response): 45 s on 16 vCPUs (AMD EPYC).", "Together these used 2.7 vCPU-hours."]}}